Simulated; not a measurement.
{"formula": "TiS2I2", "space_group": "C2/m", "property": "electric field gradients and quadrupole couplings", "method": {"name": "r²SCAN+rVV10", "program": "dft", "known_error": "In our tests on 74 crystals, 83 quadrupole couplings of various elements lay typically 10% from the measured ones, and within 25% four times in five, though small ones can be far off."}, "notes": ["The gradients are for atoms at rest. Vzz is the tensor's principal value of largest size. A coupling is the size of eQVzz/h, for the isotope's tabulated quadrupole moment Q (Stone, IAEA, INDC(NDS)-0833, 2021). A site's number counts its element's sites in the structure's order.", "Spin–orbit coupling is left out, which can move the gradients at and beside I. In our tests it moved some heavy elements' by next to nothing, and Bi's in Bi₂Se₃ by over half.", "The remaining notes are on the crystal's structure and ground state.", "With spin–orbit coupling a gap in r²SCAN+rVV10 is usually too narrow, so it needn't be nearer the real one than the gap without."], "caution": "The crystal's structure or ground state is in some doubt; see the notes after the results.", "values": {"sites": {"Ti": {"Vzz_1e21_V_per_m2": 1.46, "asymmetry": 0.62, "isotope": "49Ti", "quadrupole_coupling_size_MHz": 8.73, "highest_NQR_line_MHz": 1.79}, "S1": {"Vzz_1e21_V_per_m2": 18.4, "asymmetry": 0.03, "isotope": "33S", "quadrupole_coupling_size_MHz": 30.9, "highest_NQR_line_MHz": 15.5}, "S2": {"Vzz_1e21_V_per_m2": 19.0, "asymmetry": 0.01, "isotope": "33S", "quadrupole_coupling_size_MHz": 31.9, "highest_NQR_line_MHz": 16.0}, "I": {"Vzz_1e21_V_per_m2": -30.2, "asymmetry": 0.75, "Vzz_axis": "at 89° to its shortest bond (to Ti)", "isotope": "127I", "quadrupole_coupling_size_MHz": 502, "highest_NQR_line_MHz": 138}}}, "structure": {"cell": {"a": 7.108, "b": 11.816, "c": 7.342, "beta": 110.61}, "sites": [["Ti", "4g", 0, 0.1328, 0], ["S", "4i", 0.1159, 0, 0.2809], ["S", "4i", 0.2832, 0, 0.1065], ["I", "8j", 0.2564, 0.2991, 0.2394]], "relaxed_in": "r²SCAN+rVV10", "starting_structure": "a calculated one, made by putting other elements into a structure from the Materials Project or the Crystallography Open Database and relaxing it with the learned potential PET-OMat"}, "ground_state": {"method": "r²SCAN+rVV10", "program": "dft", "energy_above_hull_meV_per_atom": 34, "magnetic_order": "none"}, "notes_on_the_results": {"notes": ["By Löwdin's projections, I's p orbital along the axis of Vzz holds 1.89 electrons, and the two across it 1.69 each on average. These counts move charge from anions to cations, so they compare only between sites with like neighbours, and to about 0.03 electron. In our tests an imbalance of under 0.2 electron followed the gradient poorly.", "The remaining notes are on the crystal's structure and ground state.", "At its size, the gap in r²SCAN+rVV10 is typically 20 to 40% too narrow, by our tests, and can be under half the real one."]}, "run_times": {"this_property": ["r²SCAN+rVV10 single point with electric field gradients (10 atoms, 160 k-points): 9 s on 16 vCPUs (AMD EPYC).", "r²SCAN+rVV10 single point (10 atoms, 160 k-points): 14 s on 16 vCPUs (Intel Xeon).", "Together these used 6.1 vCPU-minutes."]}}